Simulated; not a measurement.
{"material": "amorphous Hf₀.₉Al₀.₁O₁.₁₉N₀.₅₁ on GaP", "family": "amorphous insulators on silicon, germanium and other cubic channels", "design": {"channel": "GaP", "host": "Hf", "guest": "Al", "share": 0.1, "nitrogen": 0.3}, "what": "one periodic stack of amorphous Hf₀.₉Al₀.₁O₁.₁₉N₀.₅₁ and GaP(001), with two interfaces", "formula": "Al5Ga48Hf42N27O63P40", "method": "A stack is periodic, with two abrupt interfaces on GaP(001), and has no native oxide, interlayer, hydrogen or fixed charge. Both of the channel's faces end in Ga. The insulator has just enough extra anions to take the electrons of the faces' cut bonds. The insulator was melted and quenched between the faces by the learned potential PET-MAD, with every mass set to 25 u, under restraints that keep the channel whole, its back bonds free of anions, the anions apart and the film unpolarised. Then r²SCAN relaxed it for up to about eight steps at one k-point, with the channel's inner planes held, and lined up the two sides by the potentials at their atoms. The insulator's edges are medians over 6 cells of the glass alone, which PET-MAD quenched and r²SCAN relaxed. They are from PBE0 with 1/ε∞ of exact exchange, in one snapshot of PET-MAD's zero-point and 300 K vibrations. The channel's edges are HSE06's at r²SCAN's lattice, with the valence edge raised as spin–orbit coupling raises r²SCAN's. The code is our DFT code, but for the channel's lattice and spin–orbit shift and the glass's ε∞, which are VASP's.", "check_against_measurements": {"summary": "This method failed its check, against internal photoemission from one group on 12 channels and photoemission from seven groups on silicon. Between channels, a change in the insulator's conduction edge over the channel's valence edge was 0.68 eV off (root mean square), where 0.5 was allowed and predicting no change gives 0.70. A change of insulator was 0.69 eV off for electrons, against 0.64, and 0.87 for holes, against 0.92. Without silica, both were about twice as far off as predicting no change. Against internal photoemission, the conduction edges of insulators other than silica lay 0.5 eV too low on silicon, on average, and 0.5 eV too high on germanium. Barriers for holes were 0.7 eV too high on average, and Al₂O₃'s and HfO₂'s on silicon 0.9 to 2.3 eV too high. Nine of the alloy channels weren't compared, SiGe among them. The channel's gap, which the barrier for electrons subtracts, is unchecked, as are the density, the permittivity and the bonds.", "properties": {}}, "caveats": ["The potential feels no long-range field, and it sets where the ions near the interface end up, and so the interface's dipole. Melting eight pairs again in r²SCAN moved their mean barriers by up to 0.7 eV, and the standard errors leave that out.", "A stack has a gap if r²SCAN gives it over 0.3 eV at its one k-point. The others are averaged in, and the mean is unsound if they are the majority.", "By our own rule, a cell is partly crystallised if its cations' strongest Bragg peak is over half a perfect crystal's. Glassy ones have 0.15 to 0.4 of it, and some lie between.", "The hybrid's gaps of these glasses can miss those of real films by about 2 eV either way. Silica's is 9.9 eV against a measured 8.9 (Afanas'ev and Stesmans, 2000)."], "this_stack": {"electron_barrier_ev": 0.44, "hole_barrier_ev": 1.704, "r2scan_gap_at_one_k_point_ev": 2.06}, "mean_of_all_stacks": {"electron_barrier_ev": 0.729, "hole_barrier_ev": 1.415, "percent_with_a_gap": 100.0}, "partly_crystallised": false, "strongest_bragg_peak_of_the_cations": 0.467, "mean_atom_of_the_channel_faces": {"bonds_to_insulator_anions": 2.0, "bonds_to_insulator_cations": 0.062, "bonds_along_the_face": 0.0, "share_with_under_four_bonds": 0.062}, "largest_force_left_ev_angstrom": 0.106, "quench_ps": 13.8, "structure_from_learned_potential": {"lattice_angstrom": [[10.9, 0.0, 0.0], [0.0, 10.9, 0.0], [0.0, 0.0, 30.492]], "sites_fractional": [["Ga", 0.9351, 0.982, 0.4454], ["Ga", 0.2808, 0.2698, 0.4465], ["Ga", 0.0322, 0.5093, 0.4434], ["Ga", 0.2796, 0.7812, 0.4452], ["Ga", 0.4981, 0.9886, 0.4456], ["Ga", 0.7353, 0.1973, 0.462], ["Ga", 0.5111, 0.4963, 0.4464], ["Ga", 0.7365, 0.7256, 0.448], ["P", 0.1364, 0.3697, 0.4006], ["P", 0.3863, 0.1296, 0.402], ["P", 0.1145, 0.8813, 0.4082], ["P", 0.3804, 0.6283, 0.404], ["P", 0.6324, 0.3632, 0.4053], ["P", 0.8574, 0.1279, 0.3988], ["P", 0.6208, 0.8608, 0.4017], ["P", 0.879, 0.6177, 0.4036], ["Ga", 0.9991, 0.2492, 0.3574], ["Ga", 0.2483, 0.0037, 0.3604], ["Ga", 0.9996, 0.7513, 0.3594], ["Ga", 0.2539, 0.5037, 0.3575], ["Ga", 0.5058, 0.255, 0.3572], ["Ga", 0.742, 0.9928, 0.3564], ["Ga", 0.4975, 0.7474, 0.3558], ["Ga", 0.7494, 0.4936, 0.3593], ["P", 0.125, 0.125, 0.3128], ["P", 0.375, 0.375, 0.3128], ["P", 0.125, 0.625, 0.3128], ["P", 0.375, 0.875, 0.3128], ["P", 0.625, 0.125, 0.3128], ["P", 0.875, 0.375, 0.3128], ["P", 0.625, 0.625, 0.3128], ["P", 0.875, 0.875, 0.3128], ["Ga", 0.0, 0.0, 0.2681], ["Ga", 0.25, 0.25, 0.2681], ["Ga", 0.0, 0.5, 0.2681], ["Ga", 0.25, 0.75, 0.2681], ["Ga", 0.5, 0.0, 0.2681], ["Ga", 0.75, 0.25, 0.2681], ["Ga", 0.5, 0.5, 0.2681], ["Ga", 0.75, 0.75, 0.2681], ["P", 0.125, 0.375, 0.2234], ["P", 0.375, 0.125, 0.2234], ["P", 0.125, 0.875, 0.2234], ["P", 0.375, 0.625, 0.2234], ["P", 0.625, 0.375, 0.2234], ["P", 0.875, 0.125, 0.2234], ["P", 0.625, 0.875, 0.2234], ["P", 0.875, 0.625, 0.2234], ["Ga", 0.0, 0.25, 0.1787], ["Ga", 0.25, 0.0, 0.1787], ["Ga", 0.0, 0.75, 0.1787], ["Ga", 0.25, 0.5, 0.1787], ["Ga", 0.5, 0.25, 0.1787], ["Ga", 0.75, 0.0, 0.1787], ["Ga", 0.5, 0.75, 0.1787], ["Ga", 0.75, 0.5, 0.1787], ["P", 0.125, 0.125, 0.1341], ["P", 0.375, 0.375, 0.1341], ["P", 0.125, 0.625, 0.1341], ["P", 0.375, 0.875, 0.1341], ["P", 0.625, 0.125, 0.1341], ["P", 0.875, 0.375, 0.1341], ["P", 0.625, 0.625, 0.1341], ["P", 0.875, 0.875, 0.1341], ["Ga", 0.0007, 0.0026, 0.0885], ["Ga", 0.2498, 0.2456, 0.0883], ["Ga", 0.0009, 0.5008, 0.0873], ["Ga", 0.2546, 0.7433, 0.0881], ["Ga", 0.4947, 0.0025, 0.0891], ["Ga", 0.7516, 0.249, 0.0912], ["Ga", 0.5018, 0.5013, 0.0882], ["Ga", 0.7503, 0.7476, 0.0888], ["P", 0.1282, 0.3723, 0.0436], ["P", 0.3641, 0.1146, 0.0414], ["P", 0.1266, 0.8713, 0.0451], ["P", 0.3813, 0.6224, 0.0392], ["P", 0.6306, 0.371, 0.046], ["P", 0.876, 0.1328, 0.0455], ["P", 0.6262, 0.8791, 0.0475], ["P", 0.8678, 0.6212, 0.0409], ["Ga", 0.9895, 0.2631, 0.997], ["Ga", 0.2583, 0.9584, 0.9922], ["Ga", 0.9937, 0.7582, 0.001], ["Ga", 0.2826, 0.46, 0.9981], ["Ga", 0.514, 0.2324, 0.0051], ["Ga", 0.7407, 0.0146, 0.0041], ["Ga", 0.503, 0.7716, 0.9982], ["Ga", 0.767, 0.4665, 0.996], ["Hf", 0.4486, 0.5679, 0.779], ["Hf", 0.9429, 0.55, 0.7534], ["N", 0.4419, 0.4562, 0.567], ["O", 0.0343, 0.8056, 0.7233], ["O", 0.8288, 0.4034, 0.7433], ["O", 0.7365, 0.8178, 0.6361], ["Al", 0.4047, 0.67, 0.6715], ["Hf", 0.297, 0.7709, 0.5799], ["O", 0.2949, 0.2584, 0.621], ["O", 0.338, 0.3381, 0.8678], ["O", 0.0708, 0.571, 0.7025], ["O", 0.4912, 0.8116, 0.6794], ["N", 0.6377, 0.5904, 0.4839], ["O", 0.8823, 0.3597, 0.5607], ["Hf", 0.0263, 0.5116, 0.9285], ["O", 0.6363, 0.7006, 0.9638], ["Hf", 0.2671, 0.5068, 0.5245], ["Hf", 0.6956, 0.0571, 0.7641], ["N", 0.6214, 0.1186, 0.9726], ["O", 0.4598, 0.0055, 0.8556], ["O", 0.3781, 0.5794, 0.8375], ["Hf", 0.7522, 0.0317, 0.866], ["Hf", 0.0201, 0.2371, 0.5126], ["O", 0.282, 0.2811, 0.7156], ["N", 0.3967, 0.8801, 0.9637], ["O", 0.0334, 0.8619, 0.8174], ["N", 0.2462, 0.7477, 0.6489], ["O", 0.3801, 0.157, 0.9162], ["O", 0.5419, 0.2403, 0.5952], ["O", 0.1695, 0.8662, 0.5369], ["O", 0.6396, 0.6429, 0.8772], ["N", 0.8942, 0.3823, 0.9622], ["O", 0.0593, 0.3989, 0.8746], ["N", 0.6371, 0.9028, 0.9026], ["Hf", 0.2751, 0.7407, 0.9235], ["O", 0.5219, 0.7512, 0.7906], ["Hf", 0.6724, 0.4847, 0.7115], ["O", 0.7721, 0.0973, 0.6037], ["O", 0.5514, 0.0268, 0.6431], ["N", 0.8944, 0.6355, 0.8992], ["Hf", 0.8515, 0.4612, 0.6133], ["O", 0.3185, 0.0152, 0.6676], ["Hf", 0.791, 0.4716, 0.5145], ["O", 0.8991, 0.638, 0.5272], ["Hf", 0.2219, 0.4832, 0.8409], ["N", 0.0837, 0.5638, 0.7985], ["O", 0.3787, 0.1602, 0.5411], ["O", 0.0851, 0.2052, 0.8152], ["Hf", 0.808, 0.733, 0.5796], ["O", 0.9389, 0.3985, 0.4799], ["O", 0.0635, 0.1361, 0.9667], ["N", 0.1571, 0.6305, 0.57], ["O", 0.5722, 0.1903, 0.7943], ["N", 0.647, 0.8096, 0.5522], ["Hf", 0.4011, 0.1063, 0.6099], ["O", 0.3336, 0.1735, 0.7902], ["O", 0.3738, 0.6703, 0.5268], ["Hf", 0.4536, 0.2331, 0.741], ["Hf", 0.5186, 0.8297, 0.8509], ["Hf", 0.5056, 0.0234, 0.9303], ["O", 0.2737, 0.4892, 0.6547], ["O", 0.3503, 0.8027, 0.8721], ["Hf", 0.9085, 0.263, 0.705], ["N", 0.3863, 0.9403, 0.5792], ["N", 0.8788, 0.1549, 0.8987], ["Hf", 0.1631, 0.8968, 0.6819], ["Hf", 0.7619, 0.9656, 0.518], ["N", 0.0757, 0.1355, 0.567], ["Hf", 0.4448, 0.1826, 0.845], ["Hf", 0.948, 0.0439, 0.6048], ["Hf", 0.0645, 0.715, 0.521], ["O", 0.1642, 0.0004, 0.7408], ["N", 0.8043, 0.9012, 0.7377], ["Al", 0.3215, 0.3101, 0.9253], ["O", 0.8812, 0.9058, 0.8849], ["Hf", 0.7145, 0.742, 0.7724], ["O", 0.9904, 0.2, 0.6478], ["Hf", 0.4303, 0.399, 0.6331], ["Hf", 0.9927, 0.9998, 0.9332], ["Hf", 0.7405, 0.2976, 0.9162], ["Hf", 0.1139, 0.6062, 0.6371], ["Hf", 0.9882, 0.9455, 0.7637], ["O", 0.1508, 0.3689, 0.5449], ["N", 0.7599, 0.3637, 0.6589], ["O", 0.5225, 0.5353, 0.6675], ["N", 0.7185, 0.5549, 0.575], ["Hf", 0.5528, 0.6261, 0.5458], ["N", 0.8776, 0.8866, 0.9719], ["O", 0.4634, 0.7004, 0.6064], ["N", 0.15, 0.6052, 0.4783], ["N", 0.3568, 0.9188, 0.4737], ["Hf", 0.1612, 0.1847, 0.7582], ["O", 0.8943, 0.8961, 0.5623], ["Al", 0.7798, 0.56, 0.8596], ["O", 0.2968, 0.4335, 0.7811], ["O", 0.6223, 0.0685, 0.4823], ["Hf", 0.495, 0.3052, 0.5311], ["N", 0.7944, 0.389, 0.8626], ["O", 0.7444, 0.1555, 0.7074], ["O", 0.6208, 0.1723, 0.8834], ["O", 0.1742, 0.1635, 0.4826], ["O", 0.3484, 0.6158, 0.7252], ["O", 0.6333, 0.5721, 0.7686], ["O", 0.1539, 0.9061, 0.9381], ["O", 0.1542, 0.6288, 0.883], ["Hf", 0.01, 0.6946, 0.8408], ["O", 0.5208, 0.0467, 0.7327], ["Hf", 0.8698, 0.7994, 0.6849], ["Hf", 0.2171, 0.4625, 0.7232], ["O", 0.5206, 0.4022, 0.7443], ["Hf", 0.2694, 0.0185, 0.5194], ["N", 0.8417, 0.6485, 0.8087], ["N", 0.3814, 0.3873, 0.4809], ["O", 0.4098, 0.6178, 0.9344], ["O", 0.5031, 0.2565, 0.6739], ["O", 0.4049, 0.3451, 0.9745], ["N", 0.7975, 0.6438, 0.7144], ["Hf", 0.5633, 0.8567, 0.611], ["Al", 0.4607, 0.9652, 0.6899], ["Al", 0.5681, 0.5894, 0.9279], ["O", 0.9756, 0.1257, 0.7399], ["O", 0.2047, 0.4214, 0.9432], ["O", 0.6702, 0.321, 0.5056], ["N", 0.0089, 0.9194, 0.6486], ["O", 0.925, 0.6497, 0.6272], ["O", 0.6515, 0.4537, 0.9434], ["N", 0.8776, 0.1134, 0.4973], ["N", 0.8331, 0.8592, 0.4724], ["Hf", 0.9424, 0.2675, 0.8497], ["O", 0.097, 0.6536, 0.9663], ["O", 0.0638, 0.3465, 0.7327], ["Hf", 0.1207, 0.2838, 0.6052], ["Hf", 0.6713, 0.1953, 0.6459], ["Hf", 0.7783, 0.7843, 0.9248], ["O", 0.8226, 0.1125, 0.8093], ["O", 0.6748, 0.9175, 0.8126], ["O", 0.0343, 0.4356, 0.6277]]}, "structure_after_r2scan": {"lattice_angstrom": [[10.9, 0.0, 0.0], [0.0, 10.9, 0.0], [0.0, 0.0, 30.492]], "sites_fractional": [["Ga", 0.9455, 0.964, 0.4373], ["Ga", 0.2788, 0.2755, 0.4476], ["Ga", 0.0345, 0.5204, 0.4441], ["Ga", 0.2738, 0.7689, 0.4498], ["Ga", 0.493, 0.9885, 0.4465], ["Ga", 0.7327, 0.2049, 0.4624], ["Ga", 0.5117, 0.5001, 0.447], ["Ga", 0.7373, 0.7303, 0.4482], ["P", 0.1351, 0.3751, 0.4014], ["P", 0.384, 0.1323, 0.4029], ["P", 0.1227, 0.8753, 0.4052], ["P", 0.382, 0.6296, 0.404], ["P", 0.6334, 0.3625, 0.4065], ["P", 0.8617, 0.1271, 0.4004], ["P", 0.6195, 0.8641, 0.4023], ["P", 0.8787, 0.6213, 0.4032], ["Ga", 0.9997, 0.2496, 0.358], ["Ga", 0.25, 0.0048, 0.3598], ["Ga", 0.0, 0.7504, 0.3579], ["Ga", 0.2554, 0.5048, 0.3577], ["Ga", 0.5056, 0.2543, 0.3575], ["Ga", 0.7433, 0.9951, 0.357], ["Ga", 0.4984, 0.7483, 0.356], ["Ga", 0.7502, 0.4939, 0.3594], ["P", 0.125, 0.125, 0.3128], ["P", 0.375, 0.375, 0.3128], ["P", 0.125, 0.625, 0.3128], ["P", 0.375, 0.875, 0.3128], ["P", 0.625, 0.125, 0.3128], ["P", 0.875, 0.375, 0.3128], ["P", 0.625, 0.625, 0.3128], ["P", 0.875, 0.875, 0.3128], ["Ga", 0.0, 0.0, 0.2681], ["Ga", 0.25, 0.25, 0.2681], ["Ga", 0.0, 0.5, 0.2681], ["Ga", 0.25, 0.75, 0.2681], ["Ga", 0.5, 0.0, 0.2681], ["Ga", 0.75, 0.25, 0.2681], ["Ga", 0.5, 0.5, 0.2681], ["Ga", 0.75, 0.75, 0.2681], ["P", 0.125, 0.375, 0.2234], ["P", 0.375, 0.125, 0.2234], ["P", 0.125, 0.875, 0.2234], ["P", 0.375, 0.625, 0.2234], ["P", 0.625, 0.375, 0.2234], ["P", 0.875, 0.125, 0.2234], ["P", 0.625, 0.875, 0.2234], ["P", 0.875, 0.625, 0.2234], ["Ga", 0.0, 0.25, 0.1787], ["Ga", 0.25, 0.0, 0.1787], ["Ga", 0.0, 0.75, 0.1787], ["Ga", 0.25, 0.5, 0.1787], ["Ga", 0.5, 0.25, 0.1787], ["Ga", 0.75, 0.0, 0.1787], ["Ga", 0.5, 0.75, 0.1787], ["Ga", 0.75, 0.5, 0.1787], ["P", 0.125, 0.125, 0.1341], ["P", 0.375, 0.375, 0.1341], ["P", 0.125, 0.625, 0.1341], ["P", 0.375, 0.875, 0.1341], ["P", 0.625, 0.125, 0.1341], ["P", 0.875, 0.375, 0.1341], ["P", 0.625, 0.625, 0.1341], ["P", 0.875, 0.875, 0.1341], ["Ga", 0.9994, 0.0042, 0.0887], ["Ga", 0.2479, 0.2479, 0.0886], ["Ga", 0.9999, 0.5022, 0.0874], ["Ga", 0.2528, 0.745, 0.0882], ["Ga", 0.4943, 0.0035, 0.0892], ["Ga", 0.7499, 0.2507, 0.0912], ["Ga", 0.5006, 0.5026, 0.0883], ["Ga", 0.7492, 0.7491, 0.089], ["P", 0.1275, 0.3753, 0.0437], ["P", 0.3637, 0.1185, 0.042], ["P", 0.1254, 0.8742, 0.0453], ["P", 0.3811, 0.6261, 0.0396], ["P", 0.6302, 0.3743, 0.0459], ["P", 0.8755, 0.136, 0.0456], ["P", 0.6263, 0.8817, 0.0476], ["P", 0.8679, 0.6249, 0.0411], ["Ga", 0.9875, 0.2687, 0.997], ["Ga", 0.2587, 0.9652, 0.9939], ["Ga", 0.9918, 0.7636, 0.0005], ["Ga", 0.2822, 0.4655, 0.9986], ["Ga", 0.5132, 0.2363, 0.0051], ["Ga", 0.7399, 0.018, 0.0042], ["Ga", 0.5013, 0.7759, 0.9982], ["Ga", 0.7669, 0.4729, 0.9964], ["Hf", 0.4483, 0.5813, 0.7794], ["Hf", 0.9433, 0.562, 0.7542], ["N", 0.4343, 0.4673, 0.5671], ["O", 0.0318, 0.8212, 0.7231], ["O", 0.8265, 0.4173, 0.7434], ["O", 0.7338, 0.8288, 0.6364], ["Al", 0.4018, 0.6834, 0.6717], ["Hf", 0.295, 0.7807, 0.58], ["O", 0.291, 0.2701, 0.6214], ["O", 0.3403, 0.35, 0.8688], ["O", 0.0691, 0.5851, 0.7034], ["O", 0.4887, 0.8249, 0.6795], ["N", 0.6378, 0.5982, 0.4837], ["O", 0.8808, 0.371, 0.5616], ["Hf", 0.0247, 0.5176, 0.9283], ["O", 0.6364, 0.7093, 0.9639], ["Hf", 0.2693, 0.5144, 0.5259], ["Hf", 0.6942, 0.0706, 0.7644], ["N", 0.6202, 0.1224, 0.9728], ["O", 0.4556, 0.0161, 0.8553], ["O", 0.3808, 0.5918, 0.8384], ["Hf", 0.7494, 0.0414, 0.8661], ["Hf", 0.0162, 0.246, 0.5125], ["O", 0.2807, 0.2967, 0.7166], ["N", 0.3954, 0.8868, 0.965], ["O", 0.0333, 0.8741, 0.8175], ["N", 0.2449, 0.7584, 0.649], ["O", 0.3763, 0.1651, 0.9167], ["O", 0.5383, 0.2548, 0.5963], ["O", 0.1656, 0.8771, 0.5376], ["O", 0.641, 0.6521, 0.8777], ["N", 0.8933, 0.3893, 0.9628], ["O", 0.0605, 0.4061, 0.8747], ["N", 0.6331, 0.9118, 0.9022], ["Hf", 0.2732, 0.7495, 0.9249], ["O", 0.5198, 0.7639, 0.7903], ["Hf", 0.6721, 0.4991, 0.7124], ["O", 0.7693, 0.107, 0.6067], ["O", 0.5474, 0.0397, 0.6432], ["N", 0.8943, 0.6437, 0.8997], ["Hf", 0.8487, 0.4727, 0.6136], ["O", 0.3159, 0.0285, 0.6678], ["Hf", 0.7895, 0.4808, 0.5151], ["O", 0.8963, 0.648, 0.5273], ["Hf", 0.224, 0.4958, 0.8419], ["N", 0.0826, 0.577, 0.7998], ["O", 0.3796, 0.169, 0.5407], ["O", 0.0848, 0.209, 0.816], ["Hf", 0.8058, 0.7449, 0.58], ["O", 0.9406, 0.4122, 0.4811], ["O", 0.0595, 0.1408, 0.9669], ["N", 0.1546, 0.6409, 0.5703], ["O", 0.5706, 0.2038, 0.7951], ["N", 0.6442, 0.8186, 0.5523], ["Hf", 0.3973, 0.1187, 0.6102], ["O", 0.3322, 0.1873, 0.7906], ["O", 0.3722, 0.6809, 0.5265], ["Hf", 0.4528, 0.2468, 0.7418], ["Hf", 0.5128, 0.841, 0.8505], ["Hf", 0.5019, 0.0304, 0.9307], ["O", 0.2715, 0.5019, 0.6555], ["O", 0.347, 0.8138, 0.8736], ["Hf", 0.9078, 0.2767, 0.7051], ["N", 0.3827, 0.9514, 0.5794], ["N", 0.8761, 0.1654, 0.8986], ["Hf", 0.1611, 0.9095, 0.682], ["Hf", 0.7663, 0.9773, 0.5154], ["N", 0.0738, 0.1472, 0.5673], ["Hf", 0.4432, 0.1931, 0.8456], ["Hf", 0.9451, 0.0556, 0.6045], ["Hf", 0.0606, 0.7264, 0.5223], ["O", 0.1629, 0.0146, 0.7409], ["N", 0.8042, 0.9156, 0.7387], ["Al", 0.321, 0.3185, 0.9258], ["O", 0.8773, 0.9148, 0.885], ["Hf", 0.7142, 0.755, 0.7733], ["O", 0.9894, 0.2107, 0.6482], ["Hf", 0.4274, 0.4117, 0.6338], ["Hf", 0.9926, 0.0053, 0.9328], ["Hf", 0.7396, 0.3076, 0.9162], ["Hf", 0.1098, 0.6182, 0.6376], ["Hf", 0.9879, 0.9605, 0.7644], ["O", 0.1489, 0.3812, 0.5453], ["N", 0.7579, 0.376, 0.6595], ["O", 0.5194, 0.5488, 0.6678], ["N", 0.7156, 0.5659, 0.575], ["Hf", 0.5533, 0.6411, 0.5452], ["N", 0.8771, 0.892, 0.9717], ["O", 0.4619, 0.7131, 0.6063], ["N", 0.153, 0.6245, 0.4778], ["N", 0.3513, 0.9179, 0.4744], ["Hf", 0.1603, 0.1983, 0.7587], ["O", 0.8927, 0.9063, 0.5618], ["Al", 0.7808, 0.5699, 0.8597], ["O", 0.2948, 0.4484, 0.7819], ["O", 0.6204, 0.0705, 0.4815], ["Hf", 0.4929, 0.3147, 0.532], ["N", 0.7954, 0.3987, 0.8629], ["O", 0.7431, 0.1699, 0.7083], ["O", 0.6185, 0.1813, 0.8841], ["O", 0.1721, 0.1701, 0.4832], ["O", 0.3474, 0.6295, 0.7257], ["O", 0.6335, 0.585, 0.7695], ["O", 0.1522, 0.9118, 0.939], ["O", 0.154, 0.6389, 0.8834], ["Hf", 0.01, 0.7074, 0.8417], ["O", 0.5198, 0.0606, 0.7326], ["Hf", 0.8666, 0.8148, 0.6856], ["Hf", 0.2164, 0.4771, 0.7237], ["O", 0.5196, 0.4157, 0.7453], ["Hf", 0.2701, 0.0248, 0.5194], ["N", 0.8423, 0.6625, 0.8094], ["N", 0.3791, 0.396, 0.4814], ["O", 0.4104, 0.6285, 0.9358], ["O", 0.5002, 0.2704, 0.6748], ["O", 0.4033, 0.3504, 0.9755], ["N", 0.7961, 0.658, 0.7154], ["Hf", 0.5607, 0.8693, 0.6114], ["Al", 0.4583, 0.9787, 0.69], ["Al", 0.5676, 0.5981, 0.9279], ["O", 0.9742, 0.1402, 0.74], ["O", 0.2039, 0.4286, 0.9438], ["O", 0.6658, 0.3335, 0.5068], ["N", 0.0083, 0.9302, 0.6478], ["O", 0.9221, 0.6615, 0.6272], ["O", 0.6505, 0.4622, 0.9436], ["N", 0.8656, 0.1338, 0.5012], ["N", 0.8413, 0.8642, 0.4713], ["Hf", 0.9407, 0.2749, 0.8493], ["O", 0.0963, 0.66, 0.9662], ["O", 0.061, 0.3623, 0.7346], ["Hf", 0.1177, 0.2959, 0.6053], ["Hf", 0.6684, 0.2086, 0.6469], ["Hf", 0.7751, 0.7915, 0.9242], ["O", 0.8216, 0.1259, 0.8098], ["O", 0.6714, 0.9314, 0.8126], ["O", 0.0316, 0.4469, 0.6293]]}, "definitions": "The barrier for holes is the channel's valence edge less the insulator's, and that for electrons is the insulator's conduction edge less the channel's. By our own rule, the glass's valence edge passes over one filled level for every 20 anions, which in oxides usually puts it 0.2 to 0.7 eV under the highest, and with nitrogen can put it further. Its conduction edge passes over up to as many empty levels that are spread over fewer than ten atoms.", "run_times": ["r²SCAN and HSE06 on the channel's crystal in our DFT code (8 atoms): 15 s on 16 vCPUs (AMD EPYC).", "melt, quench and vibrations of the glass with PET-MAD, 6 runs (105 atoms): 884 to 3,028 s each on 4 vCPUs (AMD EPYC, Intel Xeon).", "r²SCAN relaxation of the glass in our DFT code, 6 runs (105 atoms): 165 to 512 s each on 16 vCPUs (AMD EPYC, Intel Xeon).", "levels of the glass in our DFT code, once with HSE06 and twice with dielectric-dependent PBE0, 6 runs (105 atoms): 536 to 952 s each on 16 vCPUs (AMD EPYC, Intel Xeon).", "melt and quench of the insulator on the channel with PET-MAD, 10 runs (225 atoms): 927 to 1,206 s each on 16 vCPUs (AMD EPYC).", "r²SCAN relaxation of the stack in our DFT code, 10 runs (225 atoms): 258 to 734 s each on 16 vCPUs (AMD EPYC, Intel Xeon)."]}